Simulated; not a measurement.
{"formula": "CaAu2Si2", "space_group": "P4/nmm", "property": "plasma frequency and Fermi velocity", "method": {"name": "r²SCAN", "program": "The DFT code and BoltzTraP2 26.3.1", "known_error": "In our tests on 28 metals, its plasma frequencies missed the measured ones by 13% in the median and were mostly too high, most of all in the magnets Fe and FeSn, at 1.7 and 2.6 times the measured."}, "notes": ["BoltzTraP2 interpolated the bands from 276 irreducible k-points. The sums over the Fermi surface are at 300 K, without spin–orbit coupling. The plasma frequency is Drude's, unscreened. All electrons are taken to have one mean free path λ, which isn't calculated. Correlations that make electrons heavier are left out."], "caution": "The crystal's structure or ground state is in some doubt; see the notes after the results.", "values": {"plasma_frequency_eV": 5.35, "rms_fermi_velocity_1e5_m_per_s": 8.14, "resistivity_times_mean_free_path_1e-16_ohm_m2": 14.6, "lowest_plasma_frequency_eV": 4.75, "highest_plasma_frequency_eV": 5.63, "resistivity_times_mean_free_path_along_best_axis_1e-16_ohm_m2": 13.2, "resistivity_times_mean_free_path_along_worst_axis_1e-16_ohm_m2": 18.2}, "structure": {"origin_choice": 2, "cell": {"a": 4.26, "c": 10.46}, "sites": [["Ca", "2c", 0.25, 0.25, 0.2462], ["Au", "2a", 0.75, 0.25, 0], ["Au", "2c", 0.25, 0.25, 0.6324], ["Si", "2b", 0.75, 0.25, 0.5], ["Si", "2c", 0.25, 0.25, 0.865]], "relaxed_in": "r²SCAN", "starting_structure": "a calculated one from the Alexandria database"}, "ground_state": {"method": "r²SCAN", "program": "dft", "energy_above_hull_meV_per_atom": 42, "magnetic_order": "none"}, "notes_on_the_results": {"notes": ["The plasma frequency is 5.63 eV in the ab plane and 4.75 along c, with a root mean square of 5.35. On their own k-mesh, these sums have 0.31 states per eV and atom at the Fermi level.", "The resistivity times λ is 13.2 × 10⁻¹⁶ Ω m² in the ab plane and 18.2 along c, with a harmonic mean of 14.6.", "The remaining notes are on the crystal's structure and ground state.", "The crystal lies 42 meV per atom above another structure of this formula, one from the Materials Project in space group I4/mmm."]}, "run_times": {"this_property": ["r²SCAN single point with band energies (10 atoms, 256 k-points, bands at 50 k-points): 11 s on 4 vCPUs (AMD EPYC).", "r²SCAN single point with band energies, 4 runs (10 atoms, 256 k-points): from 7 s (bands at 126 k-points) to 11 s (bands at 320 k-points) on 16 vCPUs (AMD EPYC), summing to 36 s.", "BoltzTraP2, band interpolation and Boltzmann transport, 3 runs (10 atoms, 5 bands): from 8 s (126 irreducible k-points) to 11 s (50 irreducible k-points) on 4 vCPUs (AMD EPYC), summing to 27 s.", "Together these used 12 vCPU-minutes."]}}